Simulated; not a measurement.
{"formula": "Li3Cr3SiO8", "space_group": "R-3m", "property": "refractive index and optical absorption", "method": {"name": "r²SCAN+U by independent particles, moved to HSE06's gap, without excitons, local fields, phonons or spin–orbit coupling", "program": "dft", "known_error": "We have no test on magnets, and in our tests on 54 other crystals with direct gaps over 1.2 eV, it missed the refractive index measured below the gap by 3% on average."}, "notes": ["In a magnet one shift for all transitions is crude, and those within an ion's own shell, which colour many such crystals, are missing. Its magnetic order, with its orbitals, has less symmetry than the given structure, and so adds to any difference between polarisations. Domains, or warmth, would average that part out.", "The onsets share the error of HSE06's gap. In our tests on 44 magnetic insulators of 3d metals, HSE06 missed the measured gap, mostly an edge of absorption, by 0.7 eV on average, and was usually too wide.", "The remaining notes are on the crystal's structure and ground state.", "In our tests on oxides, the gap in r²SCAN with a U missed measured ones by 0.5 eV on average, and was about as often too wide as too narrow.", "r²SCAN+U can choose the wrong magnetic order, or give one to a crystal that really has none."], "caution": "Some of these results are doubtful; see the notes after them.", "values": {"refractive_index_at_long_wavelengths": 1.93, "electronic_permittivity": 3.73, "refractive_index_at_589_nm": 1.96, "refractive_index_at_589_nm_by_polarisation": {"across c": 2.03, "along c": 1.84}, "birefringence_at_long_wavelengths": 0.174, "birefringence_at_589_nm": 0.19, "abbe_number": 39, "onset_of_direct_absorption_at_1_per_μm_eV": 5.21, "onset_above_band_gap_eV": 0.23, "onset_of_direct_absorption_at_10_per_μm_eV": 5.41, "direct_absorption_at_589_nm_per_μm": 0, "efficiency_of_an_ideal_solar_cell_0.5_μm_thick_by_direct_absorption_percent": 0.0}, "structure": {"cell": {"a": 5.722, "c": 14.411}, "sites": [["Li", "9d", 0.5, 0, 0.5], ["Cr", "9e", 0.5, 0, 0], ["Si", "3a", 0, 0, 0], ["O", "6c", 0, 0, 0.2577], ["O", "18h", 0.1509, 0.8491, 0.0692]], "relaxed_in": "r²SCAN+U (U = 1 eV on Cr)", "starting_structure": "a calculated one from the Alexandria database"}, "ground_state": {"method": "r²SCAN+U", "program": "dft", "energy_above_hull_meV_per_atom": 31, "magnetic_order": "antiferromagnetic", "kind_of_order_is_decided_in_this_method": false}, "notes_on_the_results": {"notes": ["Every transition is moved up by 1.55 eV, which makes the least direct gap 5.04 eV, as in HSE06. The band gap in HSE06 is 4.98 eV, and without phonons nothing is absorbed between the two.", "The transition across r²SCAN+U's least direct gap is weak: its Kane energy 2|p|²/m is 0.01 eV, as a mean over polarisations (0.02 across c and 0.00 along c). The first transition at that point whose mean Kane energy is 1 eV or more lies 1.70 eV higher.", "Some polarisation reaches 1 per μm at 5.20 eV, and at 5.39 eV all of them do, a spread of 0.20 eV. By axis, it is first reached at 5.20 eV across c and 5.39 eV along c.", "Up to 12 eV, the mean ε₂, smoothed by 0.1 eV, has peaks of 1.7 at 6.0 eV, 4.8 at 7.3 eV and 5.3 at 8.2 eV.", "The order of its spins splits polarisations that the given structure makes alike, so the spread of the onsets is unsure, and the birefringence may owe something to that order.", "The remaining notes are on the crystal's structure and ground state.", "The magnetic order is undecided, since the lowest states are too close to rank with confidence.", "A non-collinear magnetic order, of which none was calculated, is likely to be lower.", "In its magnetic order, a distortion shifts atoms by up to 0.02 Å, which is averaged out in the structure that is given."]}, "run_times": {"this_property": ["HSE06 single point with band energies (30 atoms, 24 k-points, bands at 5 k-points, spin-polarised): 1.9 min on 16 vCPUs (Intel Xeon).", "r²SCAN+U single point with independent-particle optics (30 atoms, 150 k-points, 75-point k-mesh for the optics, 203 bands, k·p interpolation between the k-points, spin-polarised): 2.9 min on 16 vCPUs (Intel Xeon).", "r²SCAN+U single point with independent-particle optics (30 atoms, 150 k-points, 1 k-point for the optics, 72 empty bands, spin-polarised): 2.1 min on 16 vCPUs (Intel Xeon).", "Together these used 1.9 vCPU-hours."]}}